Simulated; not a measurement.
{"formula": "KSb2(PO4)(SO4)2", "space_group": "P-1", "property": "effective masses", "method": {"name": "r²SCAN without spin–orbit coupling or phonons, as the bare bands' conductivity masses, averaged over each edge's carriers at 300 K", "program": "The DFT code and BoltzTraP2 26.3.1", "known_error": "We have no test on bands as narrow as its holes', whose masses depend strongly on the functional, and whose real carriers often hop as small polarons, while in our tests the electrons' masses of 12 semiconductors were 8% off HSE06's."}, "notes": ["A carrier's mass is the harmonic mean over directions.", "The distance to the next band is the least at one k-point, among the states within 0.1 eV of the edge.", "Spin–orbit coupling on its heavy atoms can change the masses markedly.", "Coordinates of k are in the reciprocal axes of the conventional cell.", "The remaining notes are on the crystal's structure and ground state.", "The gap in r²SCAN is typically 20 to 30% too narrow, by our tests."], "values": {"electron_mass_mₑ": 1.7, "electron_masses_by_direction_mₑ": {"at 15° from a": 0.71, "at 18° from [1−11]": 3.8, "at 10° from [1−1−1]": 14}, "electron_density_of_states_mass_mₑ": 3.4, "effective_density_of_conduction_states_at_300_K_per_cm3": 1.6e+20, "conduction_bottom_at": "zone-boundary point k = (0.5, 0, 0.5)", "distance_to_the_next_conduction_band_eV": 0.02, "hole_mass_mₑ": 5.0, "hole_masses_by_direction_mₑ": {"at 6° from [1−11]": 2.5, "at 14° from [110]": 8.9, "at 21° from [1−1−1]": 11}, "hole_density_of_states_mass_mₑ": 7.4, "effective_density_of_valence_states_at_300_K_per_cm3": 5.1e+20, "valence_top_at": "zone-boundary point k = (0.5, 0.5, 0.5)", "distance_to_the_next_valence_band_eV": 0.0}, "structure": {"cell": {"a": 5.175, "b": 7.951, "c": 12.629, "alpha": 82.52, "beta": 87.62, "gamma": 86.72}, "sites": [["K", "2i", 0.2266, 0.3402, 0.1492], ["Sb", "2i", 0.2799, 0.2332, 0.4622], ["Sb", "2i", 0.3121, 0.1968, 0.8324], ["P", "2i", 0.2336, 0.5347, 0.6429], ["S", "2i", 0.2027, 0.8882, 0.3399], ["S", "2i", 0.2395, 0.7791, 0.0188], ["O", "2i", -0.0018, 0.6904, 0.0577], ["O", "2i", 0.0137, 0.3478, 0.36], ["O", "2i", 0.0715, 0.1074, 0.6877], ["O", "2i", 0.2102, 0.4263, 0.7529], ["O", "2i", 0.2224, 0.8321, 0.4557], ["O", "2i", 0.243, 0.9445, 0.0569], ["O", "2i", 0.2493, 0.4357, 0.5476], ["O", "2i", 0.2708, 0.7799, 0.9042], ["O", "2i", 0.3135, 0.0559, 0.3112], ["O", "2i", 0.3543, 0.7611, 0.2803], ["O", "2i", 0.4643, 0.667, 0.072], ["O", "2i", 0.475, 0.6385, 0.6444]], "relaxed_in": "r²SCAN", "starting_structure": "a calculated one from the Materials Project"}, "ground_state": {"method": "r²SCAN", "program": "dft", "energy_above_hull_meV_per_atom": 0, "magnetic_order": "none"}, "run_times": {"this_property": ["r²SCAN single point with band energies, 6 runs (36 atoms, 24 k-points): from 9 s (bands at 1 k-point) to 53 s (bands at 320 k-points) on 16 vCPUs (AMD EPYC), summing to 3.5 min.", "BoltzTraP2, band interpolation and Boltzmann transport (36 atoms, 7 bands, 585 irreducible k-points): 6 s on 4 vCPUs (Intel Xeon).", "Together these used 56 vCPU-minutes."]}}